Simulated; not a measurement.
{"formula": "CuTcCl6", "space_group": "C2/m", "property": "magnetic ground state among collinear orders", "method": {"name": "r²SCAN+U+rVV10 (U = 3 eV on Cu)", "program": "dft", "known_error": "It can choose the wrong order, or give one to a crystal that really has none, and on three antiferromagnets of divalent Cu in our tests, r²SCAN with a U made the strongest coupling 1.3 to 1.9 times the measured one. Its competing phases and elements may have used any of our builds. Put on one zero, their energies agreed within 0.13 meV per atom in nine of ten, but about one magnetic run in fifty ended in another state."}, "notes": ["The moments are spins alone, and a site's is that within a sphere whose radius is about 0.4 of its atom's shortest bond. That holds only a third to three quarters of a 4d or 5d ion's spin.", "A label such as Cl1 counts that element's sites, in the structure's order."], "caution": "Some of these results are doubtful; see the notes after them.", "structure": {"cell": {"a": 6.145, "b": 10.411, "c": 6.159, "beta": 112.97}, "sites": [["Cu", "2a", 0, 0, 0], ["Tc", "2d", 0, 0.5, 0.5], ["Cl", "4i", 0.2754, 0, 0.7265], ["Cl", "8j", 0.2402, 0.1549, 0.2425]], "relaxed_in": "r²SCAN+U+rVV10 (U = 3 eV on Cu)", "starting_structure": "a calculated one from the Alexandria database"}, "values": {"magnetic_order": "antiferromagnetic", "kind_of_order_is_decided_in_this_method": true, "net_moment_μB_per_formula_unit": 0.0, "site_moments_μB": {"Cu": [0.6, -0.6], "Tc": [1.97, -1.97], "Cl1": [0.1, -0.1], "Cl2": [0.11, -0.11]}, "list_of_orders": [{"order": "the ground state's order (spins opposed in none of the Cu–Tc pairs at 3.40 Å, all at 5.13 Å and half of the Cu–Cu pairs at 6.05 Å)", "energy_meV_per_magnetic_atom": -8.5}, {"order": "spins opposed in half of the Cu–Tc pairs at 3.40 Å, half at 5.13 Å and half of the Cu–Cu pairs at 6.05 Å", "energy_meV_per_magnetic_atom": -5.9}, {"order": "spins opposed in half of the Cu–Tc pairs at 3.40 Å, half at 5.13 Å and all of the Cu–Cu pairs at 6.05 Å", "energy_meV_per_magnetic_atom": -5.7}, {"order": "parallel spins", "energy_meV_per_magnetic_atom": 0}, {"order": "Cu opposed to Tc (spins opposed in all of the Cu–Tc pairs at 3.40 Å, all at 5.13 Å and none of the Cu–Cu pairs at 6.05 Å)", "energy_meV_per_magnetic_atom": 8.8}]}, "ground_state": {"method": "r²SCAN+U+rVV10", "program": "dft", "energy_above_hull_meV_per_atom": 26}, "notes_on_the_results": {"notes": ["By their coarse meshes of k-points, the list's energies can be several meV off.", "Spins are parallel out to 3.40 Å, and opposed in all of the Cu–Tc pairs at 5.13 Å and in half of the Cu–Cu pairs at 6.04 Å. The spins form alternating (1 1 −1) layers, 4.6 Å apart. The pairs that Cl bridges at over 140° are Cu–Cl–Tc at 5.13 Å (180°), all opposed.", "This is the lowest state found from 14 collinear starts. The list's distances and energies, per Cu or Tc atom, are from rougher runs with fewer k-points, on the structure relaxed from parallel spins. With the two compared states relaxed and with the full k-points, this state lies 8.6 meV per Cu or Tc atom below parallel spins. The list leaves out further states, from −5.7 up.", "By our own fit to the orders' energies, the couplings compete. So a non-collinear order, which this search leaves out, may be lower.", "The electrons with a U may settle in several states, and this is the lowest that a search found in this cell.", "The crystal has moments on Tc, which has no U, and in our tests on such compounds the gap in r²SCAN+U+rVV10 was typically a third of HSE06's."]}}